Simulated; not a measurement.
{"formula": "V2AlC", "space_group": "R3m", "property": "orbital make-up of the electronic states", "method": {"name": "r²SCAN, with Löwdin's projections of the states", "program": "our DFT code", "known_error": "In our tests on 61 crystals, our DFT code and VASP agreed within 0.05 eV on a centre and 1 point on a share nine times in ten, but another choice of orbitals often changes a share by 10 to 60% of itself, and typically moves a centre by 0.1 eV, or by 0.3 for an early metal's d and 0.7 for a metal's p."}, "notes": ["Our DFT code projects the states on free atoms' orbitals, made orthogonal by Löwdin's method, and our own script averages over energy, so counts and shares are approximate.", "A shell's centre is the mean energy of the middle 80% of its filled states, over all its element's atoms, and its marks are the means around their 10% and 90% points. Its count includes its share of the bonds, so a formally empty shell has one too.", "Energies are from the Fermi level, and states are counted down to −17 eV. A shell may have gaps between its marks, so its centre is a mean and needn't be a level. Weight in a distant band can pull a mark far out, and the centre too.", "Densities of states are of both spins, and are converged to about 5%, except beside narrow peaks and in dips. Those at the Fermi level are averaged over about 0.1 eV, so beside a steep edge they take in its tail.", "The rest of the states lies in shells that aren't named, such as most elements' outer s, or in no orbital, as between the atoms. Most metals' empty p shells aren't projected on, so their neighbours' counts and shares take in part of that weight."], "caution": "The crystal's structure or ground state is in some doubt; see the notes after the results.", "values": {"filled_shells": {"V 3d": {"electrons_per_atom": 3.9, "centre_eV": -2.6, "lower_mark_eV": -6.4, "upper_mark_eV": -0.5}, "Al 3p": {"electrons_per_atom": 2.3, "centre_eV": -3.5, "lower_mark_eV": -7.4, "upper_mark_eV": -1.4}, "C 2p": {"electrons_per_atom": 3.3, "centre_eV": -4.67, "lower_mark_eV": -6.3, "upper_mark_eV": -3.2}}, "states_at_the_fermi_level_per_eV_per_atom": 0.59, "mean_states_per_eV_per_atom_in_ranges_from_the_fermi_level": {"−1.5 to 0 eV": 0.46, "−0.3 to 0 eV": 0.47, "0 to 0.3 eV": 0.53, "0 to 1.5 eV": 0.74}, "shares_at_the_fermi_level_percent": {"V 3d": 92, "Al 3p": 4, "C 2p": 2, "the rest": 3}, "states_at_the_fermi_level_per_eV_per_atom_of_its_element": {"V 3d": 1.08, "Al 3p": 0.094, "C 2p": 0.043}}, "structure": {"cell": {"a": 2.881, "c": 19.746}, "sites": [["V", "3a", 0, 0, 0], ["V", "3a", 0, 0, 0.2194], ["Al", "3a", 0, 0, 0.4424], ["C", "3a", 0, 0, 0.6099]], "relaxed_in": "r²SCAN", "starting_structure": "a calculated one from the Alexandria database"}, "ground_state": {"method": "r²SCAN", "program": "our DFT code", "energy_above_hull_meV_per_atom": 16, "magnetic_order": "none"}, "notes_on_the_results": {"notes": ["Within 1.5 eV of the Fermi level the density of states, per eV and atom and averaged over about 0.1 eV, is highest (1.65) at the upper end of that range. Within 1.5 eV of the Fermi level it is lowest (0.28) at +1.25 eV.", "The remaining notes are on the crystal's structure and ground state.", "The crystal lies 16 meV per atom above another structure of this formula, one from the Materials Project in space group P6_3/mmc."]}, "run_times": {"this_property": ["Our DFT code, r²SCAN single point with density of states (4 atoms, 14×14×14 k-mesh, 26×26×26 k-mesh for the density of states): 17 s on 16 vCPUs (AMD EPYC)."]}}